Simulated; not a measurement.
{"material": "amorphous SiO₂/largely crystalline HfO₂ with an oxide layer of 75% Dy and 25% Zr", "family": "dipole layers between amorphous silica and largely crystalline hafnia", "design": {"dopant": "Dy", "codopant": "Zr", "share": 25}, "added_cations_1e14_per_cm2": {"Dy": 5.44, "Zr": 1.81}, "method": "Learned potentials made this structure. NEP89 quenched the two films, and PET-MAD relaxed them, and then, with every mass set to 25 u, melted the middle of the stack at 5000 K, held it at 3200 K for 4.5 ps, cooled it to 1400 K in 9 ps and then to 100 K, and relaxed it. r²SCAN in our DFT code at 500 eV (PAW, Γ point, dipole correction) then relaxed it for up to 12 steps, towards 0.12 eV/Å. Atoms tagged 0 stayed where the potentials put them, and those tagged 2 moved as one body. The undoped stacks' and crystalline oxides' values were calculated beforehand in our DFT code, with the same PAW files. A threshold shift is the vacuum step of a blank, which is the same stack with a layer of HfO₂, less this stack's. The learned potential is poor for open 4f shells, so it melted Y in place of Dy, and only the DFT relaxation tells the two apart. There Dy is trivalent, with its 4f electrons held in the core, so their levels are left out of the gap.", "check_against_measurements": "This method missed its check: for six elements, differences between mean shifts were 0.32 V off, where 0.25 was allowed and predicting no change gives 0.44. That supports a large change's direction, and not its size. The other quantities are unchecked. Measured with Dy alone, in other stacks: about −0.25 V from a 1 nm cap, of which an unknown share reached the interface (Van Elshocht et al., Journal of Vacuum Science and Technology B 27, 209, 2009). No measured shift was compared for Zr.", "limits": "There is no silicon channel, gate metal or fixed charge, and the layer was put at the interface by hand. The potentials have no explicit long-range electrostatics. PET-MAD's energies favour large dipoles more than r²SCAN's do, so it probably exaggerates differences between layers. The slab's free faces can set its gap. The melt's height is fixed by an assumed volume for each oxide, which the added thickness mostly repeats.", "note": "This is one small glass. Its step scatters from glass to glass by 0.6 to 1.2 V, depending on the layer, so only the mean of many is a prediction. A state's shares are as our DFT code divides it among the atoms, and another division would give other shares.", "caution": "Some of these results are doubtful; see the notes after them.", "zero_of_the_shifts": "The blank only adds HfO₂ to HfO₂, which should shift nothing, yet its vacuum step lies 0.26 ± 0.05 V from that of the stack with no layer, for an unknown cause. So the zero of these shifts is unsure by about that much, and those from the blank were mostly more negative than the measured ones.", "threshold_shift_of_all_cells_V": {"mean": -0.361, "standard_error": 0.074, "cells": 127, "mean_from_the_stack_with_no_layer": -0.1}, "r2SCAN": {"vacuum_step_hafnia_less_silica_eV": -1.432, "slab_gap_eV": 4.4, "highest_filled_state_shares": {"O": 0.95, "Si": 0.0, "Hf": 0.05, "Dy": 0.0, "Zr": 0.0}, "lowest_empty_state_shares": {"O": 0.45, "Si": 0.02, "Hf": 0.14, "Dy": 0.02, "Zr": 0.37}, "threshold_shift_V": -0.228, "largest_force_left_eV_per_angstrom": 0.244, "dopants": {"Dy": {"effective_coordination_number": 5.73, "oxygen_bond_angstrom": 2.294, "share_of_its_oxygens_on_Si": 0.45, "share_of_its_oxygens_on_Hf": 0.71}, "Zr": {"effective_coordination_number": 4.6, "oxygen_bond_angstrom": 2.033, "share_of_its_oxygens_on_Si": 0.5, "share_of_its_oxygens_on_Hf": 0.7}}, "Si_O_Si_bridges": 38, "oxygens_on_one_Si": 20, "O_O_bonds": 0}, "structure_from_the_learned_potentials": {"cell_angstrom": [10.5, 10.5, 29.0], "elements": "O O O O O O Si O O O O Si O Si O O O O O O Si Si O O O Si O O Si Si O O Si O O O Si Si O O O Si O Si O Si O O O O O Si Si Si O O Si Si O Si O Si O Si O O O Si O O O Si O Hf Hf O O Hf O Hf Hf O O Hf O O Hf O O O O O Hf Hf Hf O O O O O O Hf O Hf O O O Hf O Hf O Hf Hf Hf O O Hf O O O O O O Hf O O O O O O O O Hf O O O Hf Hf O O Hf Hf O O Dy O O O Dy O Dy O O O O O O Dy Zr Zr O Dy O Dy O", "tags": "011100101001001010101011100101000010110010110100011001110010010011011101122211221122222221111111222122221222111221111121211112221121122121222111111111111111111111111", "positions_angstrom": [[5.513, 0.102, 5.45], [9.475, 0.738, 9.732], [0.24, 5.938, 12.127], [6.135, 7.059, 10.326], [1.048, 9.253, 6.213], [4.401, 6.578, 8.338], [4.312, 3.505, 9.6], [0.268, 1.223, 5.409], [8.264, 8.083, 13.589], [9.171, 1.807, 7.395], [7.974, 6.078, 5.28], [4.486, 2.325, 12.413], [6.774, 4.021, 6.259], [9.333, 6.546, 8.022], [8.083, 2.084, 11.456], [2.059, 8.61, 8.527], [8.299, 9.996, 11.772], [5.366, 3.629, 8.34], [9.556, 6.617, 9.651], [2.837, 3.448, 8.9], [5.038, 7.711, 9.309], [8.251, 4.642, 6.059], [4.526, 4.823, 10.554], [2.988, 6.812, 13.735], [3.032, 2.502, 13.117], [6.03, 10.327, 8.464], [4.247, 4.987, 6.296], [6.723, 0.326, 9.864], [10.263, 1.562, 8.547], [2.314, 8.871, 10.095], [8.074, 7.434, 7.467], [4.642, 2.486, 6.041], [9.298, 1.867, 5.775], [9.106, 3.44, 5.337], [10.064, 3.088, 13.074], [2.879, 0.58, 5.949], [8.835, 9.599, 13.267], [8.492, 3.155, 12.601], [4.71, 0.629, 7.923], [7.489, 8.835, 5.354], [5.043, 0.833, 12.88], [4.408, 0.924, 6.333], [1.297, 7.795, 10.794], [4.269, 10.28, 13.887], [7.22, 0.104, 7.41], [8.324, 7.359, 15.05], [5.75, 8.758, 8.227], [9.016, 5.047, 7.448], [2.831, 7.26, 6.393], [1.544, 3.132, 11.236], [2.02, 10.313, 10.69], [1.318, 0.357, 6.329], [1.547, 7.996, 7.119], [1.465, 3.714, 9.749], [7.779, 4.581, 12.176], [1.323, 5.332, 9.83], [7.268, 7.373, 6.034], [4.265, 6.544, 6.716], [4.818, 6.856, 15.758], [5.257, 3.793, 6.728], [1.049, 0.831, 7.866], [4.502, 7.209, 14.202], [5.643, 7.14, 6.074], [7.098, 10.354, 5.798], [4.52, 2.337, 10.748], [3.912, 8.431, 10.246], [0.276, 7.023, 7.402], [8.12, 0.646, 10.665], [10.463, 9.587, 13.202], [0.204, 3.026, 9.035], [8.124, 0.929, 5.137], [0.404, 6.453, 10.61], [3.554, 4.502, 18.01], [0.406, 1.86, 23.433], [0.407, 7.115, 23.431], [5.659, 3.013, 23.854], [6.064, 3.329, 16.053], [7.504, 6.147, 19.65], [9.16, 8.264, 23.856], [9.157, 9.7, 22.327], [0.433, 0.333, 19.678], [0.339, 4.893, 18.01], [2.151, 8.262, 23.857], [7.406, 7.116, 23.436], [7.406, 0.61, 21.846], [3.906, 0.61, 21.844], [2.157, 4.449, 22.334], [5.657, 8.264, 23.863], [9.157, 5.822, 23.804], [7.634, 2.47, 19.102], [2.085, 4.647, 20.283], [1.964, 6.971, 16.599], [5.648, 7.853, 17.353], [2.164, 8.59, 17.786], [6.544, 4.42, 14.502], [9.245, 4.673, 20.207], [7.41, 3.337, 22.04], [3.906, 5.862, 21.849], [0.41, 5.853, 21.851], [9.055, 10.15, 20.089], [0.408, 3.327, 22.042], [3.906, 7.113, 23.435], [5.654, 0.572, 23.801], [2.155, 9.698, 22.326], [5.551, 6.196, 13.376], [0.406, 8.577, 22.033], [2.159, 5.82, 23.806], [5.658, 4.453, 22.33], [9.384, 7.097, 19.37], [3.748, 5.668, 19.723], [5.706, 9.867, 20.232], [5.656, 9.701, 22.332], [9.16, 4.451, 22.333], [7.223, 0.586, 19.561], [2.196, 7.04, 19.288], [7.647, 4.92, 18.133], [0.068, 2.931, 15.136], [7.311, 8.067, 16.147], [2.154, 3.009, 23.862], [1.928, 9.503, 16.003], [3.907, 3.336, 22.045], [7.769, 2.875, 14.067], [5.253, 6.372, 18.526], [3.992, 0.167, 19.519], [0.387, 9.373, 18.268], [9.155, 0.57, 23.8], [3.907, 8.584, 22.047], [0.406, 0.603, 21.848], [7.11, 7.937, 18.796], [5.616, 4.689, 20.236], [7.405, 5.863, 21.852], [0.919, 1.247, 14.703], [0.463, 5.946, 19.785], [9.157, 3.012, 23.859], [5.655, 5.822, 23.804], [9.12, 2.691, 16.505], [7.407, 1.866, 23.429], [9.235, 3.474, 18.45], [7.406, 8.584, 22.045], [2.155, 0.568, 23.798], [3.906, 1.862, 23.43], [2.473, 0.95, 16.057], [2.193, 9.897, 20.241], [1.099, 4.699, 14.884], [5.749, 3.634, 18.246], [2.538, 0.588, 18.043], [7.581, 0.032, 17.659], [0.014, 2.094, 19.066], [7.351, 1.339, 15.812], [4.177, 9.05, 18.108], [1.392, 0.933, 12.396], [1.712, 2.853, 16.471], [7.905, 5.788, 14.964], [5.234, 1.572, 18.915], [2.718, 10.04, 13.517], [4.355, 0.536, 15.369], [9.784, 7.716, 15.701], [1.835, 4.685, 12.81], [6.068, 5.514, 11.54], [1.963, 4.933, 16.829], [5.377, 3.619, 12.936], [1.233, 8.202, 14.42], [8.276, 0.106, 14.409], [8.9, 8.641, 17.743], [4.932, 8.779, 13.953]]}, "structure_after_r2SCAN": {"cell_angstrom": [10.5, 10.5, 29.0], "elements": "O O O O O O Si O O O O Si O Si O O O O O O Si Si O O O Si O O Si Si O O Si O O O Si Si O O O Si O Si O Si O O O O O Si Si Si O O Si Si O Si O Si O Si O O O Si O O O Si O Hf Hf O O Hf O Hf Hf O O Hf O O Hf O O O O O Hf Hf Hf O O O O O O Hf O Hf O O O Hf O Hf O Hf Hf Hf O O Hf O O O O O O Hf O O O O O O O O Hf O O O Hf Hf O O Hf Hf O O Dy O O O Dy O Dy O O O O O O Dy Zr Zr O Dy O Dy O", "tags": "011100101001001010101011100101000010110010110100011001110010010011011101122211221122222221111111222122221222111221111121211112221121122121222111111111111111111111111", "positions_angstrom": [[5.513, 0.102, 5.45], [9.521, 0.729, 9.74], [0.102, 6.15, 12.316], [6.219, 7.021, 10.246], [1.048, 9.253, 6.213], [4.401, 6.578, 8.338], [4.313, 3.493, 9.578], [0.268, 1.223, 5.409], [8.106, 7.945, 13.395], [9.171, 1.807, 7.395], [7.974, 6.078, 5.28], [4.518, 2.309, 12.301], [6.774, 4.021, 6.259], [9.333, 6.546, 8.022], [8.024, 2.04, 11.37], [2.059, 8.61, 8.527], [8.328, 9.909, 11.643], [5.366, 3.629, 8.34], [9.601, 6.553, 9.651], [2.837, 3.448, 8.9], [5.084, 7.687, 9.295], [8.251, 4.642, 6.059], [4.509, 4.803, 10.523], [2.807, 6.526, 13.412], [3.141, 2.681, 13.08], [6.03, 10.327, 8.464], [4.247, 4.987, 6.296], [6.709, 0.322, 9.848], [10.263, 1.562, 8.547], [2.373, 8.76, 10.089], [8.074, 7.434, 7.467], [4.642, 2.486, 6.041], [9.298, 1.867, 5.775], [9.106, 3.44, 5.337], [10.108, 3.064, 12.786], [2.879, 0.58, 5.949], [8.789, 9.433, 13.134], [8.511, 3.159, 12.421], [4.71, 0.629, 7.923], [7.489, 8.835, 5.354], [5.13, 0.831, 12.768], [4.408, 0.924, 6.333], [1.366, 7.679, 10.759], [4.352, 10.227, 13.71], [7.22, 0.104, 7.41], [8.058, 7.264, 14.875], [5.75, 8.758, 8.227], [9.016, 5.047, 7.448], [2.831, 7.26, 6.393], [1.563, 2.733, 11.124], [2.086, 10.182, 10.705], [1.318, 0.357, 6.329], [1.547, 7.996, 7.119], [1.469, 3.559, 9.768], [7.883, 4.588, 11.954], [1.262, 5.109, 10.294], [7.268, 7.373, 6.034], [4.265, 6.544, 6.716], [4.456, 6.951, 15.463], [5.257, 3.793, 6.728], [1.049, 0.831, 7.866], [4.262, 7.092, 13.874], [5.643, 7.14, 6.074], [7.098, 10.354, 5.798], [4.5, 2.275, 10.651], [3.958, 8.349, 10.257], [0.276, 7.023, 7.402], [8.118, 0.608, 10.609], [10.405, 9.29, 13.088], [0.18, 3.062, 8.963], [8.124, 0.929, 5.137], [0.343, 6.44, 10.74], [3.27, 4.245, 17.769], [0.106, 1.722, 23.122], [0.107, 6.976, 23.12], [5.359, 2.875, 23.544], [5.863, 3.114, 15.791], [7.257, 5.939, 19.356], [8.86, 8.126, 23.545], [8.857, 9.562, 22.016], [0.098, 0.155, 19.388], [0.042, 4.664, 17.736], [1.851, 8.124, 23.546], [7.106, 6.978, 23.125], [7.106, 0.472, 21.536], [3.606, 0.472, 21.534], [1.857, 4.311, 22.024], [5.357, 8.126, 23.553], [8.857, 5.684, 23.494], [7.33, 2.331, 18.877], [1.81, 4.503, 19.973], [1.638, 6.708, 16.282], [5.349, 7.705, 17.101], [1.876, 8.435, 17.366], [6.475, 4.253, 14.358], [8.948, 4.526, 19.915], [7.11, 3.198, 21.729], [3.606, 5.724, 21.538], [0.11, 5.715, 21.541], [8.738, 9.95, 19.777], [0.108, 3.189, 21.731], [3.606, 6.974, 23.125], [5.354, 0.434, 23.49], [1.855, 9.559, 22.015], [5.436, 6.075, 13.242], [0.106, 8.439, 21.722], [1.859, 5.682, 23.495], [5.358, 4.315, 22.019], [9.123, 6.939, 19.067], [3.459, 5.534, 19.391], [5.392, 9.705, 19.928], [5.356, 9.563, 22.021], [8.86, 4.313, 22.022], [6.888, 0.459, 19.306], [1.898, 6.863, 18.932], [7.382, 4.734, 17.822], [-0.214, 2.721, 14.926], [7.014, 8.007, 15.889], [1.854, 2.871, 23.552], [1.75, 9.197, 15.514], [3.607, 3.197, 21.734], [7.922, 2.886, 13.956], [4.92, 6.099, 18.062], [3.686, -0.017, 19.156], [0.131, 9.257, 17.904], [8.855, 0.432, 23.489], [3.607, 8.446, 21.736], [0.106, 0.465, 21.537], [6.798, 7.717, 18.557], [5.356, 4.593, 19.932], [7.105, 5.725, 21.541], [0.596, 1.042, 14.423], [0.187, 5.78, 19.466], [8.857, 2.874, 23.549], [5.355, 5.684, 23.493], [8.879, 2.411, 16.331], [7.107, 1.728, 23.118], [8.943, 3.273, 18.174], [7.106, 8.446, 21.734], [1.855, 0.429, 23.487], [3.606, 1.724, 23.12], [2.302, 0.665, 15.549], [1.888, 9.822, 19.928], [0.797, 4.546, 14.687], [5.462, 3.476, 17.974], [2.396, 0.27, 17.535], [7.283, -0.117, 17.424], [-0.238, 1.935, 18.834], [7.012, 1.056, 15.575], [3.862, 8.77, 17.93], [1.214, 0.792, 12.24], [1.504, 2.602, 16.111], [7.719, 5.69, 14.832], [4.947, 1.421, 18.651], [2.778, 10.508, 13.54], [4.588, 0.204, 15.268], [9.495, 7.55, 15.586], [1.645, 4.447, 12.656], [6.114, 5.466, 11.439], [1.69, 4.679, 16.59], [5.591, 3.5, 12.688], [0.806, 7.528, 14.195], [8.196, -0.055, 14.246], [8.599, 8.522, 17.547], [4.625, 8.641, 13.421]]}, "notes_on_the_results": {"known_limit": "Where our DFT code holds a lanthanide's 4f shell in the core, it uses pslibrary's PAW files with an added f projector. That projector was set by agreement with VASP, so a repeat in VASP isn't wholly independent. "}, "run_times": ["melt and quench of 2 cells with the learned potential PET-MAD, 64 runs (165 atoms): 3,005 to 5,240 s each on 4 vCPUs (AMD EPYC).", "r²SCAN relaxation in our DFT code, 128 runs (165 atoms): 149 to 958 s each on 16 vCPUs (AMD EPYC, Intel Xeon).", "HSE06 single point in our DFT code, 4 runs (165 atoms): 611 to 1,019 s each on 16 vCPUs (AMD EPYC, Intel Xeon)."]}